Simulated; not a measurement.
{"series": "About 7.5 foreign atoms per nm² between two crystals of Rh(111)", "what_changes": "their element", "about": "These values are gathered from the members' own records, and the series may have further members that aren't given here. A pair of members is compared in the methods that have both. The methods disagree on it if two put it in opposite orders, each by more than any stated margin, and it's otherwise too close to tell if one is within that margin. Signs are counted likewise. A percentage is null where the mean size is within the margin. Agreement between methods doesn't show that they're right.", "quantities": [{"quantity": "the specific resistance at 300 K, in fΩ m²", "methods_and_checks": ["Landauer transmission at zero bias between perfect leads, by plane-wave DFT, with every method on one structure. The value is 1/G − (1/G₁ + 1/G₂)/2, where G₁ and G₂ are the ballistic conductances of the two leads alone. A join with foreign atoms is in the lowest form that was found with the conductors' faces free to rearrange, and not as a process would leave it. Leads of one conductor are aligned or twinned, so their clean join has no ordinary grain boundary and little or no resistance, whereas two conductors' has its own. Its values can differ twofold between nearly tied forms, or between repeats. This method missed its lab check. On sharp joins of 27 pairs of elemental metals, the main method differed from the resistances measured in cold, mostly sputtered multilayers by a factor of 1.8 on average, with 16 too high, and several off by over threefold. A magnet counted by a quarter of the sum of its two spins' resistances. Without the 4 pairs that mix most in those samples the mean factor was 1.6. Where two pairs' measurements differ by over 75%, it ordered them rightly 83% of the time. Through a layer of h-BN it was many orders of magnitude under the one measurement, whose transferred sheet may not have been in clean contact. We found no usable measurement for a conducting liner, a residue or a compound's join."], "members": [{"member": "B", "note": "It has 7.1 per nm². From the bottom up, the repeat's layers of atoms around the B are 9 Rh / 9 Rh / 4 B / 9 Rh / 9 Rh, with 2.2, 1.4, 1.4 and 2.2 Å between their mean heights. The plane there that the fewest bonds between the leads' atoms cross has 33% as many as in the lower crystal, counting a bond as fading from 2.77 to 3.09 Å. Other forms, in r²SCAN: 0.589 (0.03 J/m² higher) and 0.586 (0.05 J/m² higher).", "r²SCAN": 0.608, "PBEsol": 0.566, "LAK": 0.639}, {"member": "C", "note": "It has 7.1 per nm². From the bottom up, the repeat's layers of atoms around the C are 9 Rh / 9 Rh / 2 C / 9 Rh / 2 C / 9 Rh / 9 Rh, with 2.2, 1.2, 1.2, 1.2, 1.2 and 2.2 Å between their mean heights. The plane there that the fewest bonds between the leads' atoms cross has 72% as many as in the lower crystal, counting a bond as fading from 2.77 to 3.09 Å. Other forms, in r²SCAN: 0.369 (0.01 J/m² higher) and 0.292 (0.05 J/m² higher).", "r²SCAN": 0.38, "PBEsol": 0.378, "LAK": 0.384}, {"member": "Cl", "note": "It has 7.1 per nm². From the bottom up, the repeat's layers of atoms around the Cl are 9 Rh / 4 Cl + 4 Rh / 9 Rh, with 2.3 and 2.3 Å between their mean heights. The plane there that the fewest bonds between the leads' atoms cross has 35% as many as in the lower crystal, counting a bond as fading from 2.77 to 3.09 Å. Other forms, in r²SCAN: 0.818 (0.06 J/m² higher) and 0.803 (0.08 J/m² higher).", "r²SCAN": 0.557, "PBEsol": 0.523, "LAK": 0.587}, {"member": "F", "note": "It has 7.1 per nm². From the bottom up, the repeat's layers of atoms around the F are 9 Rh / 9 Rh / 6 Rh + 4 F / 9 Rh / 9 Rh, with 2.2, 2.2, 2.3 and 2.2 Å between their mean heights. The plane there that the fewest bonds between the leads' atoms cross has 56% as many as in the lower crystal, counting a bond as fading from 2.77 to 3.09 Å. Other forms, in r²SCAN: 0.568 (0.00 J/m² higher, and with moments of up to 0.7 μB) and 0.619 (0.01 J/m² higher, and with moments of up to 0.7 μB).", "r²SCAN": 0.409, "PBEsol": 0.397, "LAK": 0.41}, {"member": "H", "note": "It has 7.1 per nm². From the bottom up, the repeat's layers of atoms around the H are 9 Rh / 9 Rh / 4 H / 9 Rh / 9 Rh, with 2.2, 1.1, 1.2 and 2.2 Å between their mean heights. The plane there that the fewest bonds between the leads' atoms cross has 96% as many as in the lower crystal, counting a bond as fading from 2.77 to 3.09 Å. Other forms, in r²SCAN: 0.0468 (0.00 J/m² higher) and 0.0453 (0.01 J/m² higher).", "r²SCAN": 0.0522, "PBEsol": 0.0502, "LAK": 0.0502}, {"member": "N", "note": "It has 7.1 per nm². From the bottom up, the repeat's layers of atoms around the N are 9 Rh / 9 Rh / 2 N / 2 N / 9 Rh / 9 Rh, with 2.3, 1.0, 0.7, 1.0 and 2.3 Å between their mean heights. The plane there that the fewest bonds between the leads' atoms cross has 19% as many as in the lower crystal, counting a bond as fading from 2.77 to 3.09 Å. Other forms, in r²SCAN: 0.619 (0.00 J/m² higher) and 0.639 (0.02 J/m² higher).", "r²SCAN": 0.581, "PBEsol": 0.563, "LAK": 0.598}, {"member": "O", "note": "It has 7.1 per nm². The given form has 1 fewer of the conductor's atoms than two perfect faces. That takes diffusion, so a real interface needn't reach it. From the bottom up, the repeat's layers of atoms around the O are 9 Rh / 9 Rh / 3 O / 8 Rh / 1 O / 9 Rh / 9 Rh, with 2.2, 1.7, 0.7, 1.3, 0.9 and 2.2 Å between their mean heights. The plane there that the fewest bonds between the leads' atoms cross has 63% as many as in the lower crystal, counting a bond as fading from 2.77 to 3.09 Å. Other forms, in r²SCAN: 0.353 (0.07 J/m² higher) and 0.325 (0.13 J/m² higher).", "r²SCAN": 0.295, "PBEsol": 0.287, "LAK": 0.305}, {"member": "S", "note": "It has 7.1 per nm². From the bottom up, the repeat's layers of atoms around the S are 9 Rh / 9 Rh / 5 Rh + 4 S / 9 Rh, with 2.2, 2.3 and 2.3 Å between their mean heights. The plane there that the fewest bonds between the leads' atoms cross has 41% as many as in the lower crystal, counting a bond as fading from 2.77 to 3.09 Å. Other forms, in r²SCAN: 0.599 (0.03 J/m² higher) and 0.574 (0.13 J/m² higher).", "r²SCAN": 0.653, "PBEsol": 0.639, "LAK": 0.652}, {"member": "Si", "note": "It has 7.1 per nm². From the bottom up, the repeat's layers of atoms around the Si are 9 Rh / 5 Rh + 4 Si / 9 Rh, with 2.1 and 2.1 Å between their mean heights. The plane there that the fewest bonds between the leads' atoms cross has 56% as many as in the lower crystal, counting a bond as fading from 2.77 to 3.09 Å. Other forms, in r²SCAN: 0.591 (0.03 J/m² higher) and 0.591 (0.03 J/m² higher).", "r²SCAN": 0.495, "PBEsol": 0.492, "LAK": 0.496}], "agreement": {"margin": 0.02, "all methods": {"on_each_member's_sign": {"agree": 9, "disagree": 0}, "on_each_pair's_order": {"agree": 32, "disagree": 0, "too_close_to_tell": 4}}, "PBEsol against r²SCAN": {"on_each_member's_sign": {"agree": 9, "disagree": 0}, "on_each_pair's_order": {"agree": 34, "disagree": 0, "too_close_to_tell": 2}, "mean_difference": -0.015, "mean_absolute_difference_as_percent_of_the_mean_size": 3.3, "mean_absolute_difference_in_changes_between_members_as_percent_of_their_mean_size": 7.5}, "LAK against r²SCAN": {"on_each_member's_sign": {"agree": 9, "disagree": 0}, "on_each_pair's_order": {"agree": 34, "disagree": 0, "too_close_to_tell": 2}, "mean_difference": 0.0101, "mean_absolute_difference_as_percent_of_the_mean_size": 2.4, "mean_absolute_difference_in_changes_between_members_as_percent_of_their_mean_size": 6.8}}}, {"quantity": "the least work of separation that was found, with the foreign atoms free to take either face, in J/m²", "methods_and_checks": ["Plane-wave DFT, at 0 K, with the other methods as single points. A join with foreign atoms is in the lowest form that was found with the conductors' faces free to rearrange, and not as a process would leave it. Leads of one conductor are aligned or twinned, so their clean join has no ordinary grain boundary and little or no resistance, whereas two conductors' has its own. Its values can differ twofold between nearly tied forms, or between repeats. The work of separation is the least that was found for a cut at the join, with the foreign atoms free to take any place on either face, so a fast crack may need more. The leads' atoms only relax after each such move, though that can rebuild a face. None comes from or goes to the bulk on parting, so the faces keep any vacancies of the join. Works of adhesion missed our lab check, on 12 similar pairs, nearly all with Cu. Clean cells at 0 K differed from the measurements, most of which were made hot, by 99% of their size on average (10 too high)."], "members": [{"member": "B", "note": "It has 7.1 per nm². From the bottom up, the repeat's layers of atoms around the B are 9 Rh / 9 Rh / 4 B / 9 Rh / 9 Rh, with 2.2, 1.4, 1.4 and 2.2 Å between their mean heights. The plane there that the fewest bonds between the leads' atoms cross has 33% as many as in the lower crystal, counting a bond as fading from 2.77 to 3.09 Å.", "r²SCAN": 4.05, "PBEsol": 4.49, "RPBE": 3.27}, {"member": "C", "note": "It has 7.1 per nm². From the bottom up, the repeat's layers of atoms around the C are 9 Rh / 9 Rh / 2 C / 9 Rh / 2 C / 9 Rh / 9 Rh, with 2.2, 1.2, 1.2, 1.2, 1.2 and 2.2 Å between their mean heights. The plane there that the fewest bonds between the leads' atoms cross has 72% as many as in the lower crystal, counting a bond as fading from 2.77 to 3.09 Å.", "r²SCAN": 3.78, "PBEsol": 4.25, "RPBE": 3.02}, {"member": "Cl", "note": "It has 7.1 per nm². From the bottom up, the repeat's layers of atoms around the Cl are 9 Rh / 4 Cl + 4 Rh / 9 Rh, with 2.3 and 2.3 Å between their mean heights. The plane there that the fewest bonds between the leads' atoms cross has 35% as many as in the lower crystal, counting a bond as fading from 2.77 to 3.09 Å.", "r²SCAN": 1.53, "PBEsol": 1.85, "RPBE": 0.69}, {"member": "F", "note": "It has 7.1 per nm². From the bottom up, the repeat's layers of atoms around the F are 9 Rh / 9 Rh / 6 Rh + 4 F / 9 Rh / 9 Rh, with 2.2, 2.2, 2.3 and 2.2 Å between their mean heights. The plane there that the fewest bonds between the leads' atoms cross has 56% as many as in the lower crystal, counting a bond as fading from 2.77 to 3.09 Å.", "r²SCAN": 2.29, "PBEsol": 2.48, "RPBE": 1.4}, {"member": "H", "note": "It has 7.1 per nm². From the bottom up, the repeat's layers of atoms around the H are 9 Rh / 9 Rh / 4 H / 9 Rh / 9 Rh, with 2.2, 1.1, 1.2 and 2.2 Å between their mean heights. The plane there that the fewest bonds between the leads' atoms cross has 96% as many as in the lower crystal, counting a bond as fading from 2.77 to 3.09 Å.", "r²SCAN": 3.52, "PBEsol": 3.98, "RPBE": 2.82}, {"member": "N", "note": "It has 7.1 per nm². From the bottom up, the repeat's layers of atoms around the N are 9 Rh / 9 Rh / 2 N / 2 N / 9 Rh / 9 Rh, with 2.3, 1.0, 0.7, 1.0 and 2.3 Å between their mean heights. The plane there that the fewest bonds between the leads' atoms cross has 19% as many as in the lower crystal, counting a bond as fading from 2.77 to 3.09 Å.", "r²SCAN": 2.48, "PBEsol": 2.62, "RPBE": 1.64}, {"member": "O", "note": "It has 7.1 per nm². The given form has 1 fewer of the conductor's atoms than two perfect faces. That takes diffusion, so a real interface needn't reach it. From the bottom up, the repeat's layers of atoms around the O are 9 Rh / 9 Rh / 3 O / 8 Rh / 1 O / 9 Rh / 9 Rh, with 2.2, 1.7, 0.7, 1.3, 0.9 and 2.2 Å between their mean heights. The plane there that the fewest bonds between the leads' atoms cross has 63% as many as in the lower crystal, counting a bond as fading from 2.77 to 3.09 Å.", "r²SCAN": 2.35, "PBEsol": 2.51, "RPBE": 1.49}, {"member": "S", "note": "It has 7.1 per nm². From the bottom up, the repeat's layers of atoms around the S are 9 Rh / 9 Rh / 5 Rh + 4 S / 9 Rh, with 2.2, 2.3 and 2.3 Å between their mean heights. The plane there that the fewest bonds between the leads' atoms cross has 41% as many as in the lower crystal, counting a bond as fading from 2.77 to 3.09 Å. On parting, 4 Rh of the leads moved by over 1 Å (up to 3.3), and the work includes whatever that rebuilding gains.", "r²SCAN": 2.45, "PBEsol": 2.75, "RPBE": 1.7}, {"member": "Si", "note": "It has 7.1 per nm². From the bottom up, the repeat's layers of atoms around the Si are 9 Rh / 5 Rh + 4 Si / 9 Rh, with 2.1 and 2.1 Å between their mean heights. The plane there that the fewest bonds between the leads' atoms cross has 56% as many as in the lower crystal, counting a bond as fading from 2.77 to 3.09 Å. On parting, 3 Rh of the leads moved by over 1 Å (up to 2.7), and the work includes whatever that rebuilding gains.", "r²SCAN": 3.95, "PBEsol": 4.34, "RPBE": 3.19}], "agreement": {"margin": 0.05, "all methods": {"on_each_member's_sign": {"agree": 9, "disagree": 0}, "on_each_pair's_order": {"agree": 34, "disagree": 0, "too_close_to_tell": 2}}, "PBEsol against r²SCAN": {"on_each_member's_sign": {"agree": 9, "disagree": 0}, "on_each_pair's_order": {"agree": 34, "disagree": 0, "too_close_to_tell": 2}, "mean_difference": 0.319, "mean_absolute_difference_as_percent_of_the_mean_size": 10.9, "mean_absolute_difference_in_changes_between_members_as_percent_of_their_mean_size": 14.8}, "RPBE against r²SCAN": {"on_each_member's_sign": {"agree": 9, "disagree": 0}, "on_each_pair's_order": {"agree": 35, "disagree": 0, "too_close_to_tell": 1}, "mean_difference": -0.798, "mean_absolute_difference_as_percent_of_the_mean_size": 27.2, "mean_absolute_difference_in_changes_between_members_as_percent_of_their_mean_size": 7.0}}}]}